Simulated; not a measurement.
{"formula": "Mo2Ir2PtB5", "space_group": "Imm2", "property": "plasma frequency and Fermi velocity", "method": {"name": "r²SCAN", "program": "The DFT code and BoltzTraP2 26.3.1", "known_error": "In our tests on 28 metals, its plasma frequencies missed the measured ones by 13% in the median and were mostly too high, most of all in the magnets Fe and FeSn, at 1.7 and 2.6 times the measured."}, "notes": ["BoltzTraP2 interpolated the bands from 2186 irreducible k-points. The sums over the Fermi surface are at 300 K, without spin–orbit coupling. The plasma frequency is Drude's, unscreened. All electrons are taken to have one mean free path λ, which isn't calculated. Correlations that make electrons heavier are left out."], "structure": {"cell": {"a": 2.888, "b": 15.761, "c": 4.717}, "sites": [["Mo", "4d", 0, 0.3465, 0], ["Ir", "4d", 0, 0.0951, 0.0032], ["Pt", "2a", 0, 0, 0.502], ["B", "2b", 0, 0.5, 0.6404], ["B", "4d", 0, 0.2204, 0.8022], ["B", "4d", 0, 0.2211, 0.2003]], "relaxed_in": "r²SCAN", "starting_structure": "a calculated one, made by putting other elements into a structure from the Materials Project or the Crystallography Open Database and relaxing it with the learned potential PET-OMat"}, "values": {"plasma_frequency_eV": 3.57, "rms_fermi_velocity_1e5_m_per_s": 3.57, "resistivity_times_mean_free_path_1e-16_ohm_m2": 15.3, "lowest_plasma_frequency_eV": 2.66, "highest_plasma_frequency_eV": 4.27, "resistivity_times_mean_free_path_along_best_axis_1e-16_ohm_m2": 11.7, "resistivity_times_mean_free_path_along_worst_axis_1e-16_ohm_m2": 24.8}, "ground_state": {"method": "r²SCAN", "program": "dft", "energy_above_hull_meV_per_atom": 17, "magnetic_order": "none"}, "notes_on_the_results": {"notes": ["The plasma frequency is 4.27 eV along a, 3.59 along c and 2.66 along b, with a root mean square of 3.57. On their own k-mesh, these sums have 0.41 states per eV and atom at the Fermi level.", "The resistivity times λ is 11.7 × 10⁻¹⁶ Ω m² along a, 14.2 along c and 24.8 along b, with a harmonic mean of 15.3."]}, "run_times": {"this_property": ["r²SCAN single point with band energies, 8 runs (10 atoms, 405 k-points): from 11 s (bands at 312 k-points) to 23 s (bands at 1,093 k-points) on 16 vCPUs (AMD EPYC), summing to 2.1 min.", "BoltzTraP2, band interpolation and Boltzmann transport, 4 runs (10 atoms, 5 bands): from 3 s (142 irreducible k-points) to 25 s (2,186 irreducible k-points) on 4 vCPUs (AMD EPYC), summing to 39 s.", "Together these used 36 vCPU-minutes."]}}